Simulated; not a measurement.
{"formula": "Ba3Zr2O7", "space_group": "I4/mmm", "property": "point defect", "of": {"defect": "interstitial O"}, "method": {"name": "HSE06 supercell at one k-point, with the atoms held where r²SCAN left them after a search in PBEsol, and corrected for its size", "program": "VASP 6.6.1, with our DFT code for the band gap and the permittivities, and pydefect 0.10.1 for the correction", "known_error": "This sort of defect wasn't checked systematically, but donors' levels deeper than 0.1 eV were 0.3 eV from measured ones on average, and anion vacancies' 0.5 eV."}, "notes": ["Charges from +2 to −2 were calculated, in a supercell of 108 atoms whose images lie 12.6 Å apart. There, at one mean-value k-point, away from Γ, VASP relaxed 16 defect structures with PBEsol, and then, with r²SCAN, the best at each charge that the defect held. A relaxation stops, often at its first step in the second functional, once it is predicted to gain under 4 meV more in the first or 8 meV in the second, and that gain is counted. One that runs out of steps may have up to 50 meV left. The size correction (after Kumagai and Oba) uses a static permittivity of 24 to 45 by axis.", "Each charge's spin was chosen at a k-point that splits degenerate levels, and in PBEsol unless another came close there, so a higher one may be the true one. Only its likeliest places were calculated, so a lower one may have been missed. Only the nearest neighbours are listed, so longer bonds may be left out.", "The remaining notes are on the crystal's structure and ground state.", "The gap in r²SCAN is typically 20 to 30% too narrow, by our tests."], "caution": "Some of these results are doubtful; see the notes after them.", "structure": {"cell": {"a": 4.204, "c": 21.853}, "sites": [["Ba", "2a", 0, 0, 0], ["Ba", "4e", 0, 0, 0.186], ["Zr", "4e", 0, 0, 0.4027], ["O", "2b", 0, 0, 0.5], ["O", "4e", 0, 0, 0.307], ["O", "8g", 0, 0.5, 0.0962]], "relaxed_in": "r²SCAN", "starting_structure": "a calculated one from the Materials Project"}, "values": {"host_band_gap_eV": 4.68, "stable_charges": null, "transition_levels": [{"charges": "+2/+1", "above_valence_band_eV": null, "below_conduction_band_eV": null}, {"charges": "+1/0", "above_valence_band_eV": null, "below_conduction_band_eV": null}, {"charges": "0/-2", "above_valence_band_eV": 2.56, "below_conduction_band_eV": 2.12}]}, "ground_state": {"method": "r²SCAN", "program": "our DFT code", "energy_above_hull_meV_per_atom": 0, "magnetic_order": "none"}, "notes_on_the_results": {"notes": ["VASP then ran HSE06 on five of the defect's structures and on the perfect cell, with the atoms held. Those are the states that were stable in r²SCAN or might become so, and the hybrid hasn't tested any other charge. The valence-band top is the perfect cell's highest level, moved by r²SCAN's step from its k-point to the true top, and the gap of 4.7 eV is HSE06's by our DFT code.", "A carrier is widely spread in the hybrid. In so small a cell its exchange with itself and the size correction then make its level too deep, so that isn't settled.", "As the Fermi level rises through the gap, the defect's charge seems to go from +2 to +1, then 0, then −2. (+2/+1) isn't settled, and came out 0.03 eV above the valence-band top and 4.66 eV below the conduction-band bottom. (+1/0) isn't settled, and came out 0.19 eV above the valence-band top and 4.50 eV below the conduction-band bottom. (0/−2) lies 2.56 eV above the valence-band top and 2.12 eV below the conduction-band bottom. It takes more than one electron at once (negative U), and there the charge −1 lies 0.53 eV higher.", "Counting from the valence-band top, the study from r²SCAN's energies, in the same gap, has (+2/0) at 0.08 eV; (0/−2) at 2.48 eV.", "At a charge of −2, it has 4 Ba at 2.45 Å and 4 O at 2.87 Å. At a charge of 0, it has 1 O at 1.48 Å, and one O atom has moved 0.7 Å away from it. At a charge of +1, with one unpaired electron and 55% of the atoms' spin on five O, it has 1 O at 1.47 Å, and one O atom has moved 0.7 Å away from it. At a charge of +2, it has 2 O at 1.48 to 1.51 Å.", "At a charge of +2, HSE06 leaves a force of 1.2 eV/Å, net of any in the perfect cell, on an atom, so that state might gain up to some tenths of an eV by relaxing. At a charge of +1 a carrier has a wide orbital, which in so small a cell gains up to 0.08 eV too much by exchange with itself, so it may be bound that much less.", "That near the valence-band top, and at so high a charge, (+2/+1) may not lie in the gap at all, given the error of the correction for the cell's size.", "HSE06 often makes so wide a gap too narrow, by a few tenths of an eV or, in the widest, by over 2 eV, so levels may lie further from one edge or both than is given, and one just inside the true gap may be missed."]}, "run_times": {"this_property": ["Our DFT code, r²SCAN single point (12 atoms, 64 k-points): 7 s on 4 vCPUs (Intel Xeon 6975P-C).", "Our DFT code, HSE06 single point with band energies (12 atoms, 25 k-points, bands at 5 k-points): 49 s on 16 vCPUs (AMD EPYC).", "Our DFT code, r²SCAN single point with band energies (12 atoms, 147 k-points, bands at 4 k-points): 11 s on 4 vCPUs (AMD EPYC).", "Our DFT code, r²SCAN DFPT Γ-point phonons, permittivity and Born charges with their ground state (12 atoms, 64 k-points, further k-points of its own for the field's response): 58 s on 4 vCPUs (AMD EPYC).", "pydefect, finite-size charge corrections, 19 runs: 2 to 6 s each on 4 vCPUs, summing to 57 s.", "Its runs, timed or not, include those on the perfect crystal, and the semilocal search for the defect's structures."]}}